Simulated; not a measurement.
{"formula": "FrFeF6", "space_group": "R-3m", "property": "effective masses", "method": {"name": "r²SCAN+U without spin–orbit coupling or phonons, as the bare bands' conductivity masses, averaged over each edge's carriers at 300 K", "program": "The DFT code and BoltzTraP2 26.3.1"}, "notes": ["A carrier's mass is the harmonic mean over directions.", "The distance to the next band is the least at one k-point, among the states within 0.1 eV of the edge.", "Spin–orbit coupling on its heavy atoms can change the masses markedly.", "The moments are held in their order, which a real crystal may have lost at 300 K. Another order, even of nearly the same energy, can halve or double a heavy mass.", "These masses can depend strongly on the U, and with the same U two codes differed by a quarter in one of our tests. Real carriers in such a crystal may hop as small polarons, which are left out.", "The remaining notes are on the crystal's structure and ground state.", "Nearly all the compounds of Fr from which the hull is built are copies of like elements' compounds, so a missing competing phase is likelier than usual.", "In our tests on five chlorides and bromides, the gap in r²SCAN with a U was up to 1.5 eV too narrow. We have tested no fluoride, whose gap may be several eV too narrow.", "With spin–orbit coupling a gap in r²SCAN+U is usually too narrow, so it needn't be nearer the real one than the gap without.", "r²SCAN+U can choose the wrong magnetic order, or give one to a crystal that really has none."], "caution": "Some of these results are doubtful; see the notes after them.", "structure": {"cell": {"a": 7.926, "c": 8.006}, "sites": [["Fr", "3a", 0, 0, 0], ["Fe", "3b", 0, 0, 0.5], ["F", "18h", 0.1041, 0.8959, 0.6276]], "relaxed_in": "r²SCAN+U (U = 2.5 eV on Fe)", "starting_structure": "a guess, made by putting other elements into another crystal's structure, with its cell estimated from like compounds, by learned potentials and a fit to DFT's volumes"}, "values": {"electron_mass_mₑ": 27, "electron_masses_by_direction_mₑ": {"in the ab plane": 23, "along c": 47}, "electron_density_of_states_mass_mₑ": 24, "effective_density_of_conduction_states_at_300_K_per_cm3": 3e+21, "distance_to_the_next_conduction_band_of_its_spin_eV": 0.0, "hole_mass_mₑ": 24, "hole_masses_by_direction_mₑ": {"in the ab plane": 21, "along c": 33}, "hole_density_of_states_mass_mₑ": 15, "effective_density_of_valence_states_at_300_K_per_cm3": 1.5e+21, "distance_to_the_next_valence_band_of_its_spin_eV": 0.01}, "ground_state": {"method": "r²SCAN+U", "program": "dft", "energy_above_hull_meV_per_atom": 0, "magnetic_order": "antiferromagnetic"}, "notes_on_the_results": {"notes": ["HSE06 puts a band edge in another valley, so the masses may differ from these.", "The magnetic cell is twice as large as the crystal's primitive cell. That folds the bands, so the next band can be the same one, brought from another wavevector.", "A check of the slopes at some points suggests that the interpolation makes the electrons about 9% too heavy."], "on_the_method": {"known_error": "We have no test on magnets or on bands as narrow as its electrons' and holes', whose masses depend strongly on the functional and the U, and whose real carriers often hop as small polarons."}}, "run_times": {"this_property": ["r²SCAN+U single point with band energies, 4 runs (16 atoms, 175 k-points, spin-polarised): from 25 s (bands at 31 k-points) to 65 s (bands at 320 k-points) on 16 vCPUs (AMD EPYC), summing to 2.9 min.", "BoltzTraP2, band interpolation and Boltzmann transport (16 atoms, 26 bands, 31 irreducible k-points): 6 s on 4 vCPUs (AMD EPYC).", "Together these used 47 vCPU-minutes."]}}